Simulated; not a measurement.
{"formula": "ZrTi2Rh", "space_group": "Immm", "property": "Bader charges", "method": {"name": "r²SCAN, with Bader's analysis of the density", "program": "our DFT code", "known_error": "In our tests on over 100 crystals, our DFT code's and VASP's mean charges of an element differed by 0.01 e in the median, and by about 0.3 e at most, in perchlorates, where our DFT code's match a calculation with all the electrons."}, "notes": ["A Bader charge is not an oxidation state: in a salt it's usually smaller, and in an alloy it also counts how the atoms share the space.", "Our own script averages the atoms' charges, and gives any maximum of the density on a bond between two like atoms of a non-metal or metalloid to those atoms.", "Electrons between the atoms, as in an electride, count as an atom's unless the density has a maximum there.", "The remaining notes are on the crystal's structure and ground state.", "r²SCAN can give a metal moments that are too large, or that the real one lacks, and can choose the wrong order."], "caution": "The crystal's structure or ground state is in some doubt; see the notes after the results.", "structure": {"cell": {"a": 3.265, "b": 4.453, "c": 9.527}, "sites": [["Zr", "2a", 0, 0, 0], ["Ti", "4j", 0.5, 0, 0.2664], ["Rh", "2c", 0.5, 0.5, 0]], "relaxed_in": "r²SCAN", "starting_structure": "a calculated one from the Alexandria database"}, "values": {"mean_charges_e": {"Zr": 0.92, "Ti": 0.62, "Rh": -2.16}, "mean_basin_volumes_Å3": {"Zr": 16.5, "Ti": 14.0, "Rh": 24.8}}, "ground_state": {"method": "r²SCAN", "program": "our DFT code", "energy_above_hull_meV_per_atom": 83, "magnetic_order": "antiferromagnetic", "kind_of_order_is_decided_in_this_method": false}, "notes_on_the_results": {"notes": ["The remaining notes are on the crystal's structure and ground state.", "The magnetic order is undecided, since the lowest states are too close to rank with confidence."]}, "run_times": {"this_property": ["Our DFT code, r²SCAN single point with Bader charges (8 atoms, 1,600 k-points, spin-polarised): 62 s on 16 vCPUs (AMD EPYC)."]}}